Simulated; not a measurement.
{"formula": "Ba3NSe", "space_group": "C2/c", "property": "electric field gradients and quadrupole couplings", "method": {"name": "r²SCAN+rVV10", "program": "dft", "known_error": "These runs use's own PAW data, which differ from the ground state's."}, "notes": ["The gradients are for atoms at rest. Vzz is the tensor's principal value of largest size. A coupling is the size of eQVzz/h, for the isotope's tabulated quadrupole moment Q (Stone, IAEA, INDC(NDS)-0833, 2021). A site's number counts its element's sites in the structure's order."], "caution": "Some of these results are doubtful; see the notes after them.", "structure": {"cell": {"a": 15.347, "b": 12.457, "c": 7.583, "beta": 98.56}, "sites": [["Ba", "8f", 0.1318, 0.0832, 0.1263], ["Ba", "8f", 0.1447, 0.24, 0.5934], ["Ba", "8f", 0.164, 0.4466, 0.1657], ["N", "8f", 0.2374, 0.0777, 0.5253], ["Se", "4e", 0, 0.2934, 0.25], ["Se", "4e", 0, 0.9072, 0.25]], "relaxed_in": "r²SCAN+rVV10", "starting_structure": "a calculated one from the Alexandria database"}, "values": {"sites": {"Ba1": {"Vzz_1e21_V_per_m2": -6.23, "asymmetry": 0.73, "isotope": "137Ba", "quadrupole_coupling_size_MHz": 35.6, "highest_NQR_line_MHz": 19.3}, "Ba2": {"Vzz_1e21_V_per_m2": 9.62, "asymmetry": 0.64, "isotope": "137Ba", "quadrupole_coupling_size_MHz": 54.9, "highest_NQR_line_MHz": 29.2}, "Ba3": {"Vzz_1e21_V_per_m2": 22.1, "asymmetry": 0.86, "isotope": "137Ba", "quadrupole_coupling_size_MHz": 126, "highest_NQR_line_MHz": 70.3}, "N": {"Vzz_1e21_V_per_m2": -1.16, "asymmetry": 0.41, "Vzz_axis": "towards a neighbouring Ba", "isotope": "14N", "quadrupole_coupling_size_MHz": 0.571, "highest_NQR_line_MHz": 0.487}, "Se1": {"Vzz_1e21_V_per_m2": 3.17, "asymmetry": 0.61}, "Se2": {"Vzz_1e21_V_per_m2": -1.36, "asymmetry": 0.26}}}, "ground_state": {"method": "r²SCAN+rVV10", "program": "dft", "energy_above_hull_meV_per_atom": 110, "magnetic_order": "none"}, "notes_on_the_results": {"notes": ["By Löwdin's projections in the DFT code, N's p orbital along the axis of Vzz holds 1.39 electrons, and the two across it 1.37 each on average. These counts move charge from anions to cations, so they compare only between sites with like neighbours, and to about 0.03 electron. In our tests an imbalance of under 0.2 electron followed the gradient poorly.", "At Ba1, Ba2, Ba3, Se1 and Se2, a coarser mesh of k-points may change the gradient by up to a quarter, or by 0.04 × 10²¹ V/m² where it is small.", "Where the asymmetry is near 1, Vzz's sign and axis say little.", "The remaining notes are on the crystal's structure and ground state.", "The ground state's bands, in r²SCAN+rVV10, touch or overlap only slightly, and that functional can close a real gap."]}, "run_times": {"this_property": ["r²SCAN+rVV10 single point with electric field gradients (20 atoms, 320 k-points): 2.1 min on 16 vCPUs (Intel Xeon).", "r²SCAN+rVV10 single point with electric field gradients on a coarser k-mesh as a check (20 atoms, 147 k-points): 85 s on 4 vCPUs (Intel Xeon).", "r²SCAN+rVV10 single point (20 atoms, 75 k-points): 29 s on 16 vCPUs (AMD EPYC).", "Together these used 47 vCPU-minutes."]}}